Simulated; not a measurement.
{"formula": "Mg3Ga4Al4", "space_group": "Immm", "property": "relaxed structure and formation energy", "method": {"name": "r²SCAN", "program": "dft", "known_error": "On alloys and other crystals with few anions or none in our tests, it missed measured formation enthalpies by 0.05 eV per atom and volumes by 1.5% on average. Its competing phases and elements may have used any of our builds. Put on one zero, their energies agreed within 0.13 meV per atom in nine of ten, but about one magnetic run in fifty ended in another state."}, "notes": ["DFT took every step of the relaxation. No distortion of lower symmetry was looked for, except any that an order of spins or orbitals brings, so the crystal may be unstable against one.", "The hull is built from a list of measured and predicted phases of these elements, in the same method. Most of those were relaxed by a learned potential and then loosely by DFT, which in a few left the potential's cell as it was.", "The states at the Fermi level are averaged over about 0.1 eV.", "A label such as Mg1 counts that element's sites, in the structure's order.", "The formation energy is relative to hcp Mg, α-Ga and fcc Al.", "Our list of phases has no other structure of this formula, so none was compared."], "caution": "Some of these results are doubtful; see the notes after them.", "values": {"formation_energy_eV_per_atom": -0.031, "energy_above_hull_meV_per_atom": 74, "cohesive_energy_eV_per_atom": 2.84, "band_gap_eV": 0.0, "states_at_fermi_level_per_eV_per_atom": 0.31, "unenhanced_sommerfeld_coefficient_mJ_per_K2_per_mol_of_atoms": 0.74, "density_g_per_cm3": 3.74, "volume_Å3_per_atom": 18.56, "magnetic_order": "none", "dimensions_of_bonding": 3, "is_polar": false, "nearest_neighbours_Å": {"Ga–Al": 2.53, "Mg–Ga": 2.89}, "neighbours": {"Mg1": "6 Ga (2 at 3.03 and 4 at 3.11 Å) and 8 Al at 3.44 Å", "Mg2": "6 Ga (4 at 2.89 and 2 at 2.98 Å), 6 Al (4 at 3.11 and 2 at 3.23 Å) and 1 Mg at 3.15 Å", "Ga1": "2 Al at 2.53 Å, 1 Ga at 2.72 Å and 6 Mg (4 at 2.89 and 2 at 3.11 Å)", "Ga2": "6 Al (4 at 2.59 and 2 at 2.65 Å) and 3 Mg (2 at 2.98 and 1 at 3.03 Å)", "Al": "4 Ga (1 at 2.53, 2 at 2.59 and 1 at 2.65 Å), 3 Al (1 at 2.98 and 2 at 2.99 Å) and 5 Mg (2 at 3.11, 1 at 3.23 and 2 at 3.44 Å)"}, "lowest_mixture_of_other_formulas": [{"formula": "MgGaAl", "space_group": "Pnma", "share_of_atoms": 0.545, "formation_energy_eV_per_atom": -0.119, "structure_is_from": "Alexandria"}, {"formula": "MgGa2", "space_group": "P6_3/mmc", "share_of_atoms": 0.273, "formation_energy_eV_per_atom": -0.149, "structure_is_from": "the Materials Project"}, {"formula": "Al", "share_of_atoms": 0.182}], "energy_above_that_mixture_meV_per_atom": 74}, "structure": {"cell": {"a": 4.014, "b": 7.471, "c": 13.614}, "sites": [["Mg", "2a", 0, 0, 0], ["Mg", "4j", 0.5, 0, 0.3842], ["Ga", "4h", 0, 0.1817, 0.5], ["Ga", "4i", 0, 0, 0.2224], ["Al", "8l", 0, 0.3006, 0.3263]], "relaxed_in": "r²SCAN", "before_relaxation": {"source": "a calculated one from the Alexandria database", "space_group": "Immm", "cell": {"a": 4, "b": 7.749, "c": 13.638}, "sites": [["Mg", "2a", 0, 0, 0], ["Mg", "4j", 0.5, 0, 0.3821], ["Ga", "4h", 0, 0.1793, 0.5], ["Ga", "4i", 0, 0, 0.2191], ["Al", "8l", 0, 0.2961, 0.3247]]}}, "notes_on_the_results": {"notes": ["Started from a learned potential's guess instead, DFT relaxes the crystal into another form, which isn't clearly lower.", "No moments survive from a start with parallel spins."]}, "run_times": {"relaxation_and_ground_state": ["The learned potential PET-MAD, first guess at the structure, which DFT may not use (11 atoms): 15 s on 4 vCPUs (AMD EPYC).", "r²SCAN single point, 7 runs (11 atoms): from 8 s (160 k-points, light settings) to 19 s (432 k-points) on 4 vCPUs (AMD EPYC), summing to 99 s.", "r²SCAN single point (11 atoms, 480 k-points): 8 s on 16 vCPUs (AMD EPYC).", "r²SCAN relaxation, 4 runs (11 atoms): from 13 s (432 k-points, 5 steps) to 16 s (480 k-points, 7 steps) on 16 vCPUs (AMD EPYC), summing to 57 s.", "r²SCAN relaxation (11 atoms, 64 k-points, 7 steps): 16 s on 4 vCPUs (AMD EPYC).", "r²SCAN single point with band energies (11 atoms, 240 k-points, bands at 193 k-points): 8 s on 16 vCPUs (AMD EPYC).", "Together these used 28 vCPU-minutes."]}}